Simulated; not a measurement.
{"formula": "AuGaO2", "space_group": "R-3m", "property": "infrared spectrum", "method": {"name": "r²SCAN, from the harmonic vibrations at Γ and the Born charges", "program": "dft", "known_error": "In our tests of r²SCAN on 200 measured infrared and Raman lines of 41 crystals, half of the frequencies were within 1.6% and nine in ten within 7%, soft ones worst, but no intensity was compared with a measurement."}, "notes": ["By symmetry, the optical modes are A1g + Eg, seen in Raman spectra alone; and 2A2u + 2Eu, seen in infrared spectra alone.", "Only a few kinds of bond are examined in naming a mode's motion, so it may also stretch others.", "The lines are at their harmonic, transverse frequencies. Stability away from Γ wasn't calculated. Intensities are areas, averaged over directions and for a mole of the formula as it's written. A relative one has the largest as 100, and is null where symmetry forbids the line. Brackets give the direction of the field that is absorbed. Only the main shares of the kinetic energy are given.", "The values leave out spin–orbit coupling."], "caution": "Some of these results are doubtful; see the notes after them.", "structure": {"cell": {"a": 3.003, "c": 18.48}, "sites": [["Au", "3a", 0, 0, 0], ["Ga", "3b", 0, 0, 0.5], ["O", "6c", 0, 0, 0.1132]], "relaxed_in": "r²SCAN", "starting_structure": "a calculated one from the Open Quantum Materials Database"}, "values": {"infrared_active_lines": 4, "strongest_line_cm-1": null}, "ground_state": {"method": "r²SCAN", "program": "dft", "energy_above_hull_meV_per_atom": 3, "magnetic_order": "none"}, "notes_on_the_results": {"notes": ["In r²SCAN the gap is only 0.24 eV, under the 0.3 eV that we ask of an infrared spectrum. So the spectrum's numbers are only as calculated, and none but the number of lines counts as a value.", "The Born charges, as means over directions and each element's atoms, are 1.21 for Au, 3.36 for Ga and −2.28 for O. A line's dipole needn't follow from the mean Born charges, since their principal values run from 0.70 to 2.21 for Au.", "The remaining notes are on the crystal's structure and ground state.", "In r²SCAN, a gap as narrow as this crystal's is often half the real one, or less."]}, "run_times": {"this_property": ["r²SCAN DFPT Γ-point phonons, permittivity and Born charges with their ground state (4 atoms, 432 k-points, further k-points of its own for the field's response): 37 s on 4 vCPUs (AMD EPYC)."]}}